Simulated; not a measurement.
{"formula": "EuOI", "space_group": "P4/nmm", "property": "optical response and colour of a metal", "method": {"name": "r²SCAN+rVV10", "program": "dft", "known_error": "In our tests on 21 metals, its reflectance near 633 nm missed the measured one by 4 percentage points in the median, but by 19 to 28 in copper, TiN and AuAl₂, and in an earlier test by 38 in VN."}, "notes": ["The spectrum is that of independent particles, without local fields or spin–orbit coupling. The free electrons' damping isn't calculated, but taken as 0.1 eV. The transitions between bands are smeared by 0.1 eV, and their lifetimes, which would smooth peaks and dips, are left out.", "A reflectance is a flat surface's at normal incidence, and the colour is that of its mirror reflection in daylight. They and ε are means over polarisations. The film is free-standing and has that mean ε, and the sunlight is AM1.5G. The sphere is far smaller than the wavelength, and a value for a range is a mean over photon energy.", "These are the figures of the magnetic order that is given, and can change much with that order. The plasma energy and colour can be far off if the moments are false. Local fields would change ε most for light polarised perpendicular to its layers. r²SCAN+rVV10 misplaces the f levels of Eu, so the transitions from or to them are unreliable.", "The lowest plasmon is taken as the first energy at which ε₁ rises through zero with an ε₂ under 2, or under 5 if that zero is sharp. The strongest peak of energy loss can lie far higher. Over 8 eV ε₁ often grazes zero, so the plasmon can be many eV wide, and another zero could have counted. Its energy hasn't been tested against measurement.", "The remaining notes are on the crystal's structure and ground state.", "r²SCAN can make the volume of a compound of divalent Eu 5% too small. It also binds trivalent Eu too weakly, by about 0.6 eV for each Eu atom beyond its usual error, in our test against measurement."], "caution": "The crystal's structure or ground state is in some doubt; see the notes after the results.", "structure": {"origin_choice": 2, "cell": {"a": 3.98, "c": 9.267}, "sites": [["Eu", "2c", 0.25, 0.25, 0.1236], ["O", "2a", 0.75, 0.25, 0], ["I", "2c", 0.25, 0.25, 0.6694]], "relaxed_in": "r²SCAN+rVV10", "starting_structure": "a measured one from the Crystallography Open Database"}, "values": {"unscreened_plasma_energy_of_free_electrons_eV": 1.08, "least_unscreened_plasma_energy_over_polarisations_eV": 0.61, "polarisation_of_plasmon_and_onset": "across c", "lowest_plasmon_eV": 15.5, "interband_onset_eV": null, "reflectance_percent": {"450 nm": 13, "550 nm": 12, "633 nm": 10, "650 nm": 9}, "permittivity_at_633_nm": {"ε1": 3.6, "ε2": 0.36}, "interband_ε2": {"0.5 eV": 6.3, "0.75 eV": 4.2, "1 eV": 2.4, "1.25 eV": 1.5, "1.5 eV": 1.0, "2 eV": 0.32, "3 eV": 0.44, "5 eV": 2.0}, "colour_CIELAB": {"L*": 41, "a*": -3, "b*": -2, "C*": 4}, "sunlight_absorbed_by_an_opaque_piece_percent": 86, "daylight_through_a_10_nm_film_percent": 92, "width_of_hyperbolic_range_eV": 0.0, "absorption_of_a_small_sphere_in_water_um2_per_um3": {"400 to 700 nm": 2.2, "700 to 1350 nm": 6.3}, "mean_interband_ε2_from_800_to_2500_nm": 2.8}, "ground_state": {"method": "r²SCAN+rVV10", "program": "dft", "energy_above_hull_meV_per_atom": 0, "magnetic_order": "ferromagnetic"}, "notes_on_the_results": {"notes": ["The free electrons' plasma energy is 1.08 eV (1.3 across c and 0.6 along c). The plasmon is given for light polarised across c, where the crystal conducts best. That polarisation's ε₁ first rises through zero at 1.01 eV, but with an ε₂ of 2.5 that is too damped to count as a plasmon. With such a loss a zero counts only if its width is under a fifth of its energy, and this one's width is 0.53 eV. The lowest zero that is sharp, or has little loss, is the plasmon at 15.50 eV.", "Up to 8 eV, the mean ε₂ of the transitions between bands has a local peak of 0.69 at 2.4 eV. For light polarised across c, the ε₂ of the transitions between bands is already over 1 at 0.3 eV, the lowest energy that is looked at, so no onset is given. But it falls under 1 higher up. Counting only energies below 5 eV, it stays there longest from 1.57 eV, and that stretch ends at 4.49 eV. A clear window, in which it stays under 1 just above the plasmon, is looked for only where the plasmon lies under 5 eV.", "Between 0.5 and 5 eV, a small sphere of it in water absorbs with its most prominent peak at 0.93 eV, where its cross-section for each volume is 13 μm² per μm³ and ε is −0.61 + 3.4i for the polarisation that absorbs most. The sphere's plasmon needs ε₁ near −3.5 and a small ε₂.", "From 0.35 eV to 1.01 eV, ε₁ is negative for one polarisation and positive for another. But to count as hyperbolic it has to be larger in size than ε₂ in both, and no such range is 0.05 eV wide. Within that stretch it comes nearest at 0.60 eV, where ε is −3.7 + 6.5i across c and 2.1 + 3.9i along c.", "The remaining notes are on the crystal's structure and ground state.", "Its Eu has a moment of about 6 μB, which marks it as trivalent, or nearly so. The real trivalent ion has no moment in its ground state, since its orbital moment, which is left out here, cancels its spin. r²SCAN+rVV10 also puts its one empty majority-spin 4f level at or just above the Fermi level, which closes any real gap or makes it far too narrow.", "r²SCAN puts europium's filled 4f states too high, which often closes a gap, and then makes its magnetic order unreliable. In that functional the crystal's electrons nearly fill whole bands, so the real one may well be a semiconductor.", "Spin–orbit coupling takes the ground state's density of states at the Fermi level from 0.68 to 0.99 per eV per atom. So large a change may come from a sharp peak, and is then unreliable.", "r²SCAN+rVV10 can choose the wrong magnetic order in a metal."]}, "run_times": {"this_property": ["r²SCAN+rVV10 single point with independent-particle optics (6 atoms, 588 k-points, 66 empty bands, spin-polarised): 50 min on 4 vCPUs (AMD EPYC)."]}}